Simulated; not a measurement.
{"formula": "Y2MnAlC", "space_group": "P4/mmm", "property": "magnetocrystalline anisotropy and orbital moments", "method": {"name": "r²SCAN with spin–orbit coupling, in the projected form, by second variation, summed by tetrahedra", "program": "dft", "known_error": "On 20 ferromagnetic metals in our tests, given their measured structures and orders, it had the measured easy direction for 16 and the anisotropy constant within a factor of two for 10, but another order can reverse its sign. r²SCAN has no unique form for spins that can tilt. On 60 random magnets with small cells, in the DFT code but with smearing, older PAW data and coarser k-meshes, the spin–orbit part in its multicollinear form, which we trust less, differed from the projected form's by a median of 21%, and had the other sign for 6. In the projected form, second variation came within 10% of self-consistent runs for 56 of the 58 of those that had both."}, "notes": ["In the calculated order, spins are opposed in all of the Mn–Mn pairs at 3.96 Å and in none at 4.95 Å. The real crystal's pattern can be another.", "The anisotropy is for 0 K, and includes the dipolar energy. We haven't tested the orbital moments against measurements.", "The remaining notes are on the crystal's structure and ground state.", "r²SCAN can give a metal moments that are too large, or that the real one lacks, and can choose the wrong order."], "values": {"anisotropy_constant_MJ_per_m3": -0.33, "anisotropy_energy_meV_per_magnetic_atom": -0.2, "easy_plane_at_right_angles_to": "c", "direction_is_clear_of_the_k_point_error": true, "orbital_moments_μB": {"spins along c": {"Mn": 0.006}, "spins along a": {"Mn": 0.002}}}, "structure": {"cell": {"a": 4.949, "c": 3.959}, "sites": [["Y", "2e", 0, 0.5, 0.5], ["Mn", "1a", 0, 0, 0], ["Al", "1c", 0.5, 0.5, 0], ["C", "1b", 0, 0, 0.5]], "relaxed_in": "r²SCAN", "starting_structure": "a calculated one from the Open Quantum Materials Database"}, "ground_state": {"method": "r²SCAN", "program": "dft", "energy_above_hull_meV_per_atom": 13, "magnetic_order": "antiferromagnetic"}, "notes_on_the_results": {"notes": ["Spin–orbit coupling is added to the collinear state by second variation. In r²SCAN the spin moments within atomic spheres are Mn ±3.05, Al ±0.05 μB.", "The spins lie in the plane at right angles to c. Along c they cost 0.199 meV per magnetic atom more, so K = −0.328 MJ/m³, to within about 0.002 from the k-points and how they are summed.", "In meV per magnetic atom, the energy along a less that along c is made of −0.158 from spin–orbit coupling in second variation with smearing, +0.002 from removing the smearing and −0.042 from the dipolar fields between the atoms (without a sample's shape). Half the change in each element's spin–orbit energy is Y +0.049, Mn −0.208, Al +0.000, C +0.003. That splits what two elements cause together equally between them, and would add up to the first part if second order were exact.", "Orbital moments are means over a site's atoms, projected on orthogonalised (Löwdin) atomic orbitals, in second variation, and positive where parallel to the atom's spin.", "The dipolar part is summed over the spin density of the run without spin–orbit coupling. It leaves out each atom's field on itself, taking an atom to be all the points that lie nearest to it. With touching spheres as the atoms, it would be −0.077 meV per magnetic atom, in place of −0.042.", "In its projected form, r²SCAN sees the spin density only along the direction that is being tested, so a tilt of the spins away from that direction has no exchange field.", "The finest k-mesh has 1,728 points. The directions' energies are summed on it by tetrahedra, which have no smearing but converge more slowly with the k-mesh. The density, the spin and orbital moments and the elements' shares have a Gaussian smearing of 0.1 eV. The PAW data and the cutoff, of 528 eV, are the defaults of the DFT code."]}, "run_times": {"this_property": ["r²SCAN single point (10 atoms, 216 k-points, spin-polarised): 15 s on 4 vCPUs (Intel Xeon).", "NumPy and SciPy, dipolar sum over the spin density: 5 s on 4 vCPUs (Intel Xeon).", "r²SCAN single point with force-theorem magnetic anisotropy, continued from the converged state (10 atoms, 216 k-points, 1,728-point k-mesh for the non-self-consistent bands, spin-polarised): 2.2 min on 4 vCPUs (Intel Xeon).", "Together these used 10 vCPU-minutes."]}}